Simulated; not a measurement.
{"formula": "Mg2GeSiN4", "space_group": "Pmn2_1", "property": "dielectric response", "method": {"name": "r²SCAN perturbation theory, at 0 K", "program": "dft", "known_error": "In our tests against measurements, in r²SCAN, electronic permittivities of main-group and closed-shell compounds were typically 4% too high (65 crystals), and static ones under 20 were 4% off (85, mostly measured at room temperature)."}, "notes": ["The indices and the reflectance, at normal incidence, hold well below the gap and above the vibrations, and the polarisability is by Clausius and Mossotti's relation. A single permittivity is a mean over directions, and the single index and the reflectance follow from the mean electronic permittivity. The principal indices are listed lowest first, and the birefringence is their spread.", "Tensors have x along a and y in the plane of a and b, and a Born tensor is that of the atom at its site's listed position, with a row for each direction of the field. An element's sites are numbered in the structure's order.", "The listed frequencies are harmonic, at Γ and transverse, with each degenerate set given once. Stability away from Γ wasn't calculated.", "The static permittivity is for a cell that keeps its shape, so it leaves out any part from a piezoelectric strain.", "The remaining notes are on the crystal's structure and ground state.", "The gap in r²SCAN is typically 20 to 30% too narrow, by our tests."], "caution": "Some of these results are doubtful; see the notes after them.", "structure": {"cell": {"a": 6.137, "b": 5.701, "c": 5.083}, "sites": [["Mg", "4b", 0.2497, 0.1688, 0], ["Ge", "2a", 0, 0.3494, 0.4904], ["Si", "2a", 0, 0.657, 0.99], ["N", "2a", 0, 0.377, 0.1261], ["N", "2a", 0, 0.6393, 0.6487], ["N", "4b", 0.2395, 0.8121, 0.0858]], "relaxed_in": "r²SCAN", "starting_structure": "a calculated one from the Alexandria database"}, "values": {"static_permittivity": 8.46, "electronic_permittivity": 4.4, "ionic_permittivity": 4.06, "refractive_index": 2.1, "principal_refractive_indices": [2.041, 2.109, 2.142], "birefringence": 0.101, "reflectance_below_the_gap": 0.126, "electronic_polarisability_Å3_per_formula_unit": 11.3, "static_permittivity_tensor": [[9.1, 0, 0], [0, 7.16, 0], [0, 0, 9.12]], "electronic_permittivity_tensor": [[4.59, 0, 0], [0, 4.17, 0], [0, 0, 4.45]], "born_charges_e": [{"site": "Mg", "mean": 1.94, "tensor": [[1.67, -0.02, 0.04], [0.11, 2.12, 0.01], [-0.06, 0.15, 2.02]]}, {"site": "Ge", "mean": 3.07, "tensor": [[3.51, 0, 0], [0, 2.53, -0.03], [0, 0.28, 3.19]]}, {"site": "Si", "mean": 3.02, "tensor": [[3.57, 0, 0], [0, 2.42, 0.19], [0, -0.58, 3.08]]}, {"site": "N1", "mean": -2.43, "tensor": [[-2.02, 0, 0], [0, -2.39, 0.37], [0, 0.54, -2.88]]}, {"site": "N2", "mean": -2.45, "tensor": [[-1.99, 0, 0], [0, -2.25, -0.41], [0, -0.29, -3.11]]}, {"site": "N3", "mean": -2.55, "tensor": [[-3.21, -0.09, -0.09], [-0.09, -2.28, -0.2], [-0.03, -0.06, -2.16]]}], "infrared_active_frequencies_cm-1": [191, 217, 255, 264, 292, 294, 307, 322, 331, 382, 397, 430, 436, 446, 465, 472, 481, 525, 555, 557, 597, 626, 627, 639, 650, 659, 696, 716, 720, 757, 795, 831, 842, 850, 875], "permittivity_that_each_adds": [0.0, 0.0, 0.03, 0.0, 0.0, 0.01, 0.05, 0.0, 0.0, 0.2, 0.02, 0.07, 0.49, 0.27, 0.0, 0.25, 0.01, 0.19, 0.02, 0.27, 0.42, 0.0, 0.19, 0.27, 0.1, 0.15, 0.5, 0.0, 0.1, 0.01, 0.03, 0.01, 0.03, 0.24, 0.12], "other_optical_frequencies_cm-1": [168, 205, 246, 333, 401, 490, 539, 570, 681, 712], "highest_polar_longitudinal_frequency_cm-1": 959}, "ground_state": {"method": "r²SCAN", "program": "dft", "energy_above_hull_meV_per_atom": 55, "magnetic_order": "none"}, "notes_on_the_results": {"notes": ["The k-mesh may be coarse for the vibrations. It wasn't refined further, since a small error in their forces would change the static permittivity by under 4%.", "Of the 4.06 that the ions add to the mean permittivity, 0.50 comes from the vibration at 696 cm⁻¹ (kinetic energy 70% N and 29% Si), 0.49 from that at 436 cm⁻¹ (45% Mg, 27% N, 16% Ge and 12% Si) and 0.42 from that at 597 cm⁻¹ (85% N). The lowest vibration that adds 0.1 or more is at 382 cm⁻¹ (56% Mg, 20% Si and 14% N), and adds 0.20. The polar vibrations' mean frequency, weighted by what each adds and taken over inverse squares, is 545 cm⁻¹. That leaves out those under 382 cm⁻¹, which together add only 0.09.", "The lowest optical vibration's kinetic energy is 63% Ge, 18% N and 12% Si, and the highest one's 84% N and 14% Si."]}, "run_times": {"this_property": ["r²SCAN DFPT Γ-point phonons, permittivity and Born charges with their ground state (16 atoms, 54 k-points, further k-points of its own for the field's response): 78 s on 4 vCPUs (AMD EPYC 9R45)."]}}